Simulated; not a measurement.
{"material": "Hf₂Ga on ZnO(10-10)", "family": "contacts to zinc oxide and gallium oxide", "design": {"semiconductor": "ZnO", "face": "(10-10)", "contact": "Hf2Ga"}, "name": "Hf₂Ga on ZnO(10-10)", "semiconductor": "ZnO", "semiconductor_face": "(10-10)", "contact": "Hf2Ga", "contact_structure": "relaxed from COD 1524524", "contact_space_group": "I4/mcm", "spin": "none, so any magnetic order is left out", "terminating_element": null, "segregated_element": null, "method": "Periodic cells of alternating semiconductor and contact, each with two interfaces and its own orientation of the contact, which takes the strain. The learned potential PET-MAD chose each cell's endings and arrangement. Our DFT code then relaxed all but the semiconductor's middle in r²SCAN (PAW, 480 eV). A barrier joins r²SCAN's Fermi level to the bulk's HSE06 band edges through the electrostatic potential in that middle, with spin–orbit coupling in the valence edge. It and the interface energy are means of the cell's two interfaces. The interface energy is against the bulk semiconductor and the strained contact, whose strain energy is the learned potential's, at the chemical potentials given, which are in the middle of any range that is left free, and against the pure element for any added atoms. That with no reservoir has each cell at the potentials that favour it least, of those that the two crystals allow. A relaxation has settled once its forces are under 0.12 eV/Å and the next step promises under 0.03 eV, or once they are under 0.35 eV/Å and two steps have gained under 0.03 eV.", "check_against_measurements": {"summary": "This method failed its comparison with measurements on such contacts. Against published electron barriers of 28 contacts on ZnO and β-Ga₂O₃, it was 0.57 eV off (root mean square), and 0.28 eV too low on average. The difference between two contacts was 0.75 eV off, which is worse than the 0.25 eV of predicting none, as it makes barriers vary with the metal far more than measured ones do. Compounds and interface energies are unchecked. That comparison came before the search was made to favour stoichiometric faces, and a rerun of most of its cases was still worse than predicting none. The calculated gaps of ZnO and β-Ga₂O₃ are only 2.50 and 4.19 eV, against a measured 3.35 (as quoted in Allen's thesis, University of Canterbury, 2008) and 4.88 (as quoted by Mock et al., Physical Review B 96, 245205, 2017), so hole barriers are probably too low. So these values are this method's, and aren't known to be a real contact's.", "properties": {}}, "notes": ["every interface is clean and at 0 K; the search lets the outer 3 to 4 Å of each crystal mix, which for a reactive metal can take up most or all of the contact, as that may be only 11 Å thick", "the search is short and can miss the lowest arrangement, and the barriers have no image lowering or band bending", "the k-mesh is shifted to leave out the zone's centre, so states at a band's very edge aren't sampled; a negative barrier means that the Fermi level lies in the band, and its size is rough", "VASP supplied the band edges' small steps from the k-mesh to the true extrema, and the spin–orbit shift", "in choosing the cells, any more or less O than a stoichiometric face has was priced at whichever end of the semiconductor's range of chemical potentials favours it least"], "caution": "Some of these results are doubtful; see the notes after them.", "electron_barrier_eV": -0.17, "hole_barrier_eV": 2.67, "hse06_band_gap_eV": 2.5, "interface_energy_J_per_m2": -3.24, "interface_energy_with_no_reservoir_J_per_m2": -1.62, "values_are": "means over the cells", "cells_without_a_result": 0, "barrier_standard_error_eV": 0.16, "barrier_standard_error_is": "from the 0.27 eV by which such a contact's cells usually scatter", "chemical_potentials_against_the_elements_eV": {"Zn": -1.64, "O": -1.64, "Hf": -0.35, "Ga": -0.7}, "cells": [{"contact_face": "(100)", "contact_strains_percent": [-0.8, -3.0], "area_angstrom2": 33.8, "formula": "Ga6Hf17O34Zn31", "electron_barrier_eV": -0.16, "hole_barrier_eV": 2.66, "interface_energy_J_per_m2": -3.33, "rough_electron_barriers_at_the_semiconductors_upper_and_lower_faces_from_the_field_in_its_middle_eV": [0.1, -0.42], "k_mesh": [6, 4, 1], "largest_force_eV_per_angstrom": 0.095, "relaxation_settled": true, "thickest_mixed_layer_angstrom": 3.8, "contact_atoms": 23, "contact_atoms_over_3.6_angstrom_from_the_semiconductors": 8, "structure_from_the_learned_potential": {"lattice_angstrom": [[0.0, 5.226, 0.0], [-6.478, 0.0, 0.0], [-1.948, 0.331, 35.941]], "species": ["Ga", "Ga", "O", "Hf", "Hf", "Zn", "O", "O", "Zn", "Hf", "Hf", "O", "Zn", "Zn", "O", "O", "Zn", "O", "Zn", "O", "O", "Zn", "Zn", "Zn", "O", "Zn", "O", "Zn", "O", "Zn", "O", "Zn", "O", "Zn", "O", "Zn", "O", "Zn", "O", "Zn", "O", "Zn", "O", "Zn", "O", "Zn", "O", "Zn", "O", "Zn", "O", "Zn", "O", "Zn", "O", "Zn", "Zn", "O", "O", "O", "O", "Zn", "Zn", "Zn", "O", "Hf", "O", "Zn", "O", "Zn", "O", "O", "Hf", "Hf", "Hf", "Hf", "Ga", "Ga", "Hf", "Hf", "Hf", "Hf", "Ga", "Ga", "Hf", "Hf", "Hf", "Hf"], "cartesian_positions_angstrom": [[-1.257, 5.232, -14.896], [-1.113, 2.621, -14.814], [-4.665, 0.03, -14.416], [-3.298, 1.402, -13.549], [-5.535, 3.711, -13.261], [-2.357, 4.027, -12.993], [-4.86, 2.015, -12.339], [-5.964, 4.892, -11.693], [-1.866, 2.491, -11.19], [-4.665, 0.846, -10.651], [-1.34, 5.163, -10.591], [-3.147, 5.202, -9.53], [-0.034, 2.698, -9.396], [-3.691, 3.09, -9.368], [-6.274, 0.442, -9.304], [-0.023, 3.189, -7.477], [-3.213, 5.204, -7.394], [-3.268, 3.236, -7.43], [-6.435, 5.155, -7.375], [-1.591, 0.612, -6.562], [-4.825, 0.615, -6.539], [-1.646, 2.595, -6.54], [-4.879, 2.589, -6.512], [-4.856, -0.005, -4.626], [-4.863, 3.246, -4.677], [-1.619, -0.004, -4.638], [-1.621, 3.243, -4.692], [0.0, 2.62, -3.74], [0.0, 0.64, -3.74], [-3.239, 2.62, -3.74], [-3.239, 0.64, -3.74], [-3.239, 0.008, -1.87], [-3.239, 3.253, -1.87], [0.0, 0.008, -1.87], [0.0, 3.253, -1.87], [-4.858, 2.62, -0.935], [-4.858, 0.64, -0.935], [-1.619, 2.62, -0.935], [-1.619, 0.64, -0.935], [-1.619, 0.008, 0.935], [-1.619, 3.253, 0.935], [-4.858, 0.008, 0.935], [-4.858, 3.253, 0.935], [-3.239, 2.62, 1.87], [-3.239, 0.64, 1.87], [0.0, 2.62, 1.87], [0.0, 0.64, 1.87], [0.0, 0.008, 3.74], [0.0, 3.253, 3.74], [-3.239, 0.008, 3.74], [-3.239, 3.253, 3.74], [-1.614, 2.633, 4.671], [-1.624, 0.643, 4.701], [-4.855, 2.622, 4.651], [-4.872, 0.638, 4.675], [-4.903, 5.197, 6.48], [-1.704, 5.21, 6.521], [-4.758, 3.206, 6.537], [-1.554, 3.247, 6.567], [-3.333, 0.481, 7.508], [-0.069, 0.77, 7.541], [-6.388, 2.803, 7.512], [-3.149, 2.441, 7.602], [-3.502, 4.362, 9.021], [-5.621, 3.932, 9.185], [-0.088, 0.386, 9.52], [-2.042, 0.092, 10.02], [-2.271, 2.316, 10.082], [-5.056, 1.514, 10.202], [-6.391, 2.925, 10.79], [-4.147, 4.741, 11.768], [-0.266, 0.224, 11.919], [-2.128, 4.384, 11.971], [-4.26, 1.557, 12.07], [-0.941, 1.747, 13.228], [-5.512, 4.28, 13.312], [-3.185, 2.976, 14.342], [-3.105, 0.378, 14.412], [-0.936, 4.24, 15.504], [-5.432, 1.627, 15.406], [-2.17, 1.669, 16.7], [-4.155, 4.272, 16.644], [-6.368, 2.962, 17.785], [-6.377, 0.34, 17.812], [-4.128, 1.674, 18.815], [-2.196, 4.253, 18.743], [-5.497, 4.212, 20.229], [-0.896, 1.659, 20.059]]}, "structure_relaxed_in_r2scan": {"lattice_angstrom": [[0.0, 5.226, 0.0], [-6.478, 0.0, 0.0], [-1.915, 0.334, 35.901]], "species": ["Ga", "Ga", "O", "Hf", "Hf", "Zn", "O", "O", "Zn", "Hf", "Hf", "O", "Zn", "Zn", "O", "O", "Zn", "O", "Zn", "O", "O", "Zn", "Zn", "Zn", "O", "Zn", "O", "Zn", "O", "Zn", "O", "Zn", "O", "Zn", "O", "Zn", "O", "Zn", "O", "Zn", "O", "Zn", "O", "Zn", "O", "Zn", "O", "Zn", "O", "Zn", "O", "Zn", "O", "Zn", "O", "Zn", "Zn", "O", "O", "O", "O", "Zn", "Zn", "Zn", "O", "Hf", "O", "Zn", "O", "Zn", "O", "O", "Hf", "Hf", "Hf", "Hf", "Ga", "Ga", "Hf", "Hf", "Hf", "Hf", "Ga", "Ga", "Hf", "Hf", "Hf", "Hf"], "cartesian_positions_angstrom": [[-1.3, 5.25, -14.852], [-1.174, 2.657, -14.814], [-4.785, 0.046, -14.467], [-3.393, 1.41, -13.598], [-5.549, 3.734, -13.23], [-2.447, 4.05, -12.987], [-4.917, 2.039, -12.308], [-5.93, 4.895, -11.635], [-1.943, 2.51, -11.213], [-4.536, 0.843, -10.661], [-1.279, 5.16, -10.665], [-3.087, 5.117, -9.502], [-0.066, 2.684, -9.396], [-3.672, 3.083, -9.328], [-6.257, 0.551, -9.322], [-0.01, 3.218, -7.469], [-3.19, 5.228, -7.432], [-3.253, 3.256, -7.393], [-6.422, 5.188, -7.435], [-1.573, 0.63, -6.561], [-4.811, 0.623, -6.543], [-1.625, 2.612, -6.54], [-4.876, 2.599, -6.523], [-4.855, -0.002, -4.655], [-4.864, 3.248, -4.664], [-1.618, 0.002, -4.665], [-1.619, 3.25, -4.67], [0.0, 2.62, -3.74], [0.0, 0.64, -3.74], [-3.239, 2.62, -3.74], [-3.239, 0.64, -3.74], [-3.239, 0.008, -1.87], [-3.239, 3.253, -1.87], [0.0, 0.008, -1.87], [0.0, 3.253, -1.87], [-4.858, 2.62, -0.935], [-4.858, 0.64, -0.935], [-1.619, 2.62, -0.935], [-1.619, 0.64, -0.935], [-1.619, 0.008, 0.935], [-1.619, 3.253, 0.935], [-4.858, 0.008, 0.935], [-4.858, 3.253, 0.935], [-3.239, 2.62, 1.87], [-3.239, 0.64, 1.87], [0.0, 2.62, 1.87], [0.0, 0.64, 1.87], [0.0, 0.008, 3.74], [0.0, 3.253, 3.74], [-3.239, 0.008, 3.74], [-3.239, 3.253, 3.74], [-1.612, 2.629, 4.694], [-1.623, 0.642, 4.681], [-4.856, 2.617, 4.686], [-4.872, 0.63, 4.672], [-4.931, 5.197, 6.515], [-1.705, 5.211, 6.531], [-4.78, 3.202, 6.552], [-1.541, 3.249, 6.557], [-3.334, 0.509, 7.474], [-0.086, 0.746, 7.534], [-6.399, 2.788, 7.59], [-3.154, 2.466, 7.614], [-3.509, 4.395, 9.053], [-5.542, 3.989, 9.171], [-0.124, 0.37, 9.543], [-2.113, 0.217, 10.04], [-2.21, 2.373, 10.017], [-5.099, 1.502, 10.164], [-6.36, 2.933, 10.76], [-4.138, 4.803, 11.731], [-0.318, 0.206, 11.894], [-2.152, 4.381, 11.947], [-4.173, 1.648, 11.976], [-0.891, 1.762, 13.198], [-5.488, 4.338, 13.268], [-3.148, 3.003, 14.33], [-3.079, 0.42, 14.385], [-0.918, 4.276, 15.493], [-5.429, 1.637, 15.343], [-2.185, 1.71, 16.705], [-4.17, 4.297, 16.585], [-6.356, 2.983, 17.735], [-6.368, 0.354, 17.774], [-4.139, 1.702, 18.81], [-2.219, 4.261, 18.706], [-5.526, 4.214, 20.195], [-0.906, 1.673, 19.934]]}}, {"contact_face": "(110)", "contact_strains_percent": [2.9, -0.8], "area_angstrom2": 50.8, "formula": "Ga12Hf30O46Zn41", "electron_barrier_eV": -0.2, "hole_barrier_eV": 2.7, "interface_energy_J_per_m2": -3.06, "rough_electron_barriers_at_the_semiconductors_upper_and_lower_faces_from_the_field_in_its_middle_eV": [-0.01, -0.38], "k_mesh": [6, 4, 1], "largest_force_eV_per_angstrom": 0.046, "relaxation_settled": true, "thickest_mixed_layer_angstrom": 3.2, "contact_atoms": 42, "contact_atoms_over_3.6_angstrom_from_the_semiconductors": 20, "structure_from_the_learned_potential": {"lattice_angstrom": [[0.0, 5.226, 0.0], [-9.716, 0.0, 0.0], [4.169, 2.092, 36.792]], "species": ["Hf", "Hf", "Ga", "Ga", "Ga", "Ga", "Hf", "Hf", "Hf", "Hf", "O", "O", "O", "Hf", "Hf", "Zn", "O", "O", "Zn", "O", "O", "Zn", "O", "Zn", "O", "O", "O", "Zn", "Zn", "Zn", "Zn", "O", "Zn", "O", "Zn", "O", "Zn", "O", "Zn", "O", "Zn", "O", "Zn", "O", "Zn", "O", "Zn", "O", "Zn", "O", "Zn", "O", "Zn", "O", "Zn", "O", "Zn", "O", "Zn", "O", "Zn", "O", "Zn", "O", "Zn", "O", "Zn", "O", "Zn", "O", "Zn", "O", "Zn", "O", "Zn", "O", "Zn", "O", "Zn", "Zn", "O", "O", "Zn", "O", "O", "Zn", "O", "Zn", "O", "Zn", "Zn", "Hf", "Zn", "Zn", "Hf", "O", "O", "O", "Zn", "O", "O", "Hf", "Hf", "Hf", "Hf", "Hf", "Hf", "Ga", "Ga", "Ga", "Ga", "Hf", "Hf", "Hf", "Hf", "Hf", "Hf", "Hf", "Hf", "Ga", "Ga", "Ga", "Ga", "Hf", "Hf", "Hf", "Hf", "Hf", "Hf"], "cartesian_positions_angstrom": [[-1.667, 2.981, -13.681], [-6.542, 0.374, -13.452], [-3.998, 1.664, -12.813], [-9.066, 4.252, -12.615], [-3.983, 4.288, -12.64], [-9.069, 1.678, -12.598], [-6.561, 2.982, -11.851], [-1.693, 0.387, -11.485], [-7.963, 0.296, -10.444], [-5.136, 0.588, -10.469], [-5.074, 2.612, -10.128], [-1.833, 1.808, -10.017], [-1.498, 4.31, -9.925], [-0.049, 2.84, -9.736], [-3.223, 3.247, -9.59], [-6.922, 3.165, -9.218], [-3.896, 5.148, -9.124], [-9.231, 0.969, -9.107], [-6.495, 0.131, -7.694], [-0.006, 3.264, -7.684], [-3.206, 3.096, -7.558], [-9.666, 0.025, -7.426], [-6.484, 3.31, -7.353], [-3.282, 5.215, -7.252], [-1.602, 0.593, -6.56], [-4.931, 0.629, -6.508], [-8.065, 0.644, -6.514], [-1.558, 2.573, -6.559], [-4.9, 2.589, -6.515], [-8.099, 2.602, -6.519], [-4.877, -0.002, -4.632], [-4.842, 3.247, -4.683], [-1.613, -0.007, -4.622], [-1.615, 3.235, -4.742], [-8.084, 0.005, -4.652], [-8.116, 3.251, -4.685], [-6.478, 2.62, -3.74], [-6.478, 0.64, -3.74], [-3.239, 2.62, -3.74], [-3.239, 0.64, -3.74], [0.0, 2.62, -3.74], [0.0, 0.64, -3.74], [-3.239, 0.008, -1.87], [-3.239, 3.253, -1.87], [0.0, 0.008, -1.87], [0.0, 3.253, -1.87], [-6.478, 0.008, -1.87], [-6.478, 3.253, -1.87], [-4.858, 2.62, -0.935], [-4.858, 0.64, -0.935], [-1.619, 2.62, -0.935], [-1.619, 0.64, -0.935], [-8.097, 2.62, -0.935], [-8.097, 0.64, -0.935], [-1.619, 0.008, 0.935], [-1.619, 3.253, 0.935], [-8.097, 0.008, 0.935], [-8.097, 3.253, 0.935], [-4.858, 0.008, 0.935], [-4.858, 3.253, 0.935], [-3.239, 2.62, 1.87], [-3.239, 0.64, 1.87], [0.0, 2.62, 1.87], [0.0, 0.64, 1.87], [-6.478, 2.62, 1.87], [-6.478, 0.64, 1.87], [0.0, 0.008, 3.74], [0.0, 3.253, 3.74], [-6.478, 0.008, 3.74], [-6.478, 3.253, 3.74], [-3.239, 0.008, 3.74], [-3.239, 3.253, 3.74], [-1.627, 2.639, 4.668], [-1.603, 0.652, 4.683], [-8.096, 2.611, 4.595], [-8.099, 0.648, 4.62], [-4.854, 2.631, 4.722], [-4.874, 0.627, 4.766], [-8.044, 5.135, 6.363], [-1.553, 5.25, 6.51], [-8.097, 3.212, 6.444], [-1.626, 3.263, 6.548], [-4.891, 5.247, 6.658], [-4.859, 3.247, 6.636], [-3.177, 0.622, 7.468], [-0.003, 2.779, 7.503], [-6.67, 0.666, 7.616], [-6.472, 2.743, 7.588], [-9.571, 0.597, 7.588], [-3.212, 2.629, 7.734], [-2.635, 4.798, 9.054], [-8.179, 0.916, 9.036], [-7.367, 3.427, 9.79], [-0.232, 3.363, 9.863], [-3.213, 2.579, 10.655], [-9.405, 1.118, 10.85], [-4.709, 1.253, 10.976], [-4.792, 3.74, 11.118], [-7.318, 5.035, 11.522], [-2.295, 1.226, 11.99], [-2.408, 3.782, 12.167], [-0.707, 5.042, 12.119], [-3.981, 5.152, 12.346], [-8.641, 2.432, 12.302], [-5.817, 2.418, 12.379], [-2.324, 2.436, 13.82], [-7.21, 5.078, 14.105], [-9.687, 1.13, 14.626], [-9.69, 3.761, 14.644], [-4.752, 3.76, 14.718], [-4.735, 1.159, 14.727], [-7.228, 2.456, 15.601], [-2.354, 5.074, 15.698], [-0.89, 2.452, 17.049], [-5.748, 5.063, 17.08], [-8.702, 5.061, 17.038], [-3.81, 2.46, 17.093], [-7.225, 2.455, 18.536], [-2.356, 5.066, 18.571], [-9.662, 3.764, 19.411], [-4.77, 1.148, 19.429], [-9.664, 1.147, 19.402], [-4.774, 3.762, 19.429], [-2.371, 2.456, 20.361], [-7.21, 5.071, 20.244], [-0.894, 5.095, 21.788], [-5.744, 2.451, 21.752], [-8.648, 2.439, 21.684], [-3.856, 5.059, 21.82]]}, "structure_relaxed_in_r2scan": {"lattice_angstrom": [[0.0, 5.226, 0.0], [-9.716, 0.0, 0.0], [4.191, 2.126, 36.73]], "species": ["Hf", "Hf", "Ga", "Ga", "Ga", "Ga", "Hf", "Hf", "Hf", "Hf", "O", "O", "O", "Hf", "Hf", "Zn", "O", "O", "Zn", "O", "O", "Zn", "O", "Zn", "O", "O", "O", "Zn", "Zn", "Zn", "Zn", "O", "Zn", "O", "Zn", "O", "Zn", "O", "Zn", "O", "Zn", "O", "Zn", "O", "Zn", "O", "Zn", "O", "Zn", "O", "Zn", "O", "Zn", "O", "Zn", "O", "Zn", "O", "Zn", "O", "Zn", "O", "Zn", "O", "Zn", "O", "Zn", "O", "Zn", "O", "Zn", "O", "Zn", "O", "Zn", "O", "Zn", "O", "Zn", "Zn", "O", "O", "Zn", "O", "O", "Zn", "O", "Zn", "O", "Zn", "Zn", "Hf", "Zn", "Zn", "Hf", "O", "O", "O", "Zn", "O", "O", "Hf", "Hf", "Hf", "Hf", "Hf", "Hf", "Ga", "Ga", "Ga", "Ga", "Hf", "Hf", "Hf", "Hf", "Hf", "Hf", "Hf", "Hf", "Ga", "Ga", "Ga", "Ga", "Hf", "Hf", "Hf", "Hf", "Hf", "Hf"], "cartesian_positions_angstrom": [[-1.694, 2.97, -13.624], [-6.552, 0.359, -13.395], [-4.024, 1.641, -12.776], [-9.077, 4.239, -12.557], [-4.002, 4.261, -12.573], [-9.072, 1.668, -12.536], [-6.578, 2.98, -11.824], [-1.689, 0.386, -11.493], [-7.992, 0.289, -10.386], [-5.136, 0.569, -10.445], [-5.081, 2.589, -10.087], [-1.826, 1.825, -10.046], [-1.483, 4.316, -9.931], [-0.049, 2.849, -9.79], [-3.22, 3.251, -9.644], [-6.889, 3.076, -9.178], [-3.856, 5.172, -9.123], [-9.25, 0.984, -9.068], [-6.495, 0.164, -7.724], [0.005, 3.29, -7.695], [-3.206, 3.117, -7.583], [-9.675, 0.034, -7.42], [-6.488, 3.358, -7.313], [-3.275, 5.234, -7.274], [-1.608, 0.616, -6.546], [-4.92, 0.653, -6.511], [-8.07, 0.664, -6.505], [-1.557, 2.601, -6.595], [-4.887, 2.614, -6.53], [-8.116, 2.623, -6.535], [-4.883, 0.004, -4.658], [-4.841, 3.253, -4.671], [-1.613, -0.003, -4.633], [-1.613, 3.238, -4.745], [-8.079, 0.006, -4.671], [-8.117, 3.254, -4.673], [-6.478, 2.62, -3.74], [-6.478, 0.64, -3.74], [-3.239, 2.62, -3.74], [-3.239, 0.64, -3.74], [0.0, 2.62, -3.74], [0.0, 0.64, -3.74], [-3.239, 0.008, -1.87], [-3.239, 3.253, -1.87], [0.0, 0.008, -1.87], [0.0, 3.253, -1.87], [-6.478, 0.008, -1.87], [-6.478, 3.253, -1.87], [-4.858, 2.62, -0.935], [-4.858, 0.64, -0.935], [-1.619, 2.62, -0.935], [-1.619, 0.64, -0.935], [-8.097, 2.62, -0.935], [-8.097, 0.64, -0.935], [-1.619, 0.008, 0.935], [-1.619, 3.253, 0.935], [-8.097, 0.008, 0.935], [-8.097, 3.253, 0.935], [-4.858, 0.008, 0.935], [-4.858, 3.253, 0.935], [-3.239, 2.62, 1.87], [-3.239, 0.64, 1.87], [0.0, 2.62, 1.87], [0.0, 0.64, 1.87], [-6.478, 2.62, 1.87], [-6.478, 0.64, 1.87], [0.0, 0.008, 3.74], [0.0, 3.253, 3.74], [-6.478, 0.008, 3.74], [-6.478, 3.253, 3.74], [-3.239, 0.008, 3.74], [-3.239, 3.253, 3.74], [-1.627, 2.636, 4.681], [-1.603, 0.652, 4.67], [-8.095, 2.606, 4.623], [-8.098, 0.643, 4.614], [-4.853, 2.626, 4.74], [-4.877, 0.623, 4.758], [-8.059, 5.121, 6.365], [-1.555, 5.261, 6.516], [-8.095, 3.202, 6.466], [-1.629, 3.276, 6.528], [-4.898, 5.233, 6.676], [-4.858, 3.237, 6.634], [-3.19, 0.624, 7.45], [-0.035, 2.809, 7.539], [-6.693, 0.642, 7.615], [-6.455, 2.708, 7.601], [-9.566, 0.647, 7.533], [-3.196, 2.632, 7.764], [-2.59, 4.884, 9.065], [-8.221, 0.959, 9.024], [-7.284, 3.486, 9.765], [-0.18, 3.503, 9.858], [-3.129, 2.575, 10.655], [-9.464, 1.239, 10.841], [-4.652, 1.289, 11.027], [-4.71, 3.748, 11.091], [-7.343, 5.063, 11.509], [-2.314, 1.262, 12.113], [-2.378, 3.796, 12.224], [-0.731, 5.091, 12.09], [-3.991, 5.148, 12.37], [-8.697, 2.452, 12.34], [-5.804, 2.461, 12.337], [-2.339, 2.474, 13.899], [-7.216, 5.112, 14.089], [-9.699, 1.157, 14.647], [-9.705, 3.798, 14.649], [-4.768, 3.787, 14.716], [-4.767, 1.192, 14.722], [-7.235, 2.491, 15.596], [-2.376, 5.102, 15.736], [-0.924, 2.478, 17.061], [-5.754, 5.087, 17.075], [-8.733, 5.076, 17.031], [-3.839, 2.488, 17.094], [-7.236, 2.47, 18.516], [-2.373, 5.084, 18.588], [-9.67, 3.779, 19.408], [-4.796, 1.172, 19.433], [-9.67, 1.167, 19.395], [-4.802, 3.779, 19.432], [-2.377, 2.474, 20.361], [-7.227, 5.087, 20.258], [-0.878, 5.114, 21.788], [-5.749, 2.475, 21.78], [-8.662, 2.448, 21.678], [-3.873, 5.081, 21.812]]}}, {"contact_face": "(110)", "contact_strains_percent": [5.8, -3.6], "area_angstrom2": 50.8, "formula": "Ga12Hf31O47Zn42", "electron_barrier_eV": -0.16, "hole_barrier_eV": 2.66, "interface_energy_J_per_m2": -3.33, "rough_electron_barriers_at_the_semiconductors_upper_and_lower_faces_from_the_field_in_its_middle_eV": [-0.22, -0.11], "k_mesh": [6, 4, 1], "largest_force_eV_per_angstrom": 0.087, "relaxation_settled": true, "thickest_mixed_layer_angstrom": 1.8, "contact_atoms": 43, "contact_atoms_over_3.6_angstrom_from_the_semiconductors": 21, "structure_from_the_learned_potential": {"lattice_angstrom": [[0.0, 5.226, 0.0], [-9.716, 0.0, 0.0], [-2.394, 1.4, 37.541]], "species": ["Hf", "Hf", "Hf", "Hf", "Hf", "Hf", "O", "O", "O", "Hf", "O", "Hf", "O", "Zn", "Zn", "Zn", "O", "Zn", "Zn", "O", "O", "O", "O", "Zn", "Zn", "O", "Zn", "Zn", "O", "Zn", "O", "Zn", "O", "Zn", "O", "Zn", "O", "Zn", "O", "Zn", "O", "Zn", "O", "Zn", "O", "Zn", "O", "Zn", "O", "Zn", "O", "Zn", "O", "Zn", "O", "Zn", "O", "Zn", "O", "Zn", "O", "Zn", "O", "Zn", "O", "Zn", "O", "Zn", "O", "Zn", "O", "Zn", "O", "Zn", "O", "Zn", "Zn", "O", "Zn", "O", "O", "O", "Zn", "O", "Zn", "Zn", "O", "Zn", "Zn", "O", "Zn", "Hf", "O", "Zn", "O", "O", "Hf", "O", "O", "Hf", "Hf", "Hf", "Hf", "Hf", "Ga", "Ga", "Ga", "Ga", "Hf", "Hf", "Hf", "Hf", "Hf", "Hf", "Hf", "Hf", "Ga", "Ga", "Ga", "Ga", "Hf", "Hf", "Hf", "Hf", "Hf", "Hf", "Hf", "Hf", "Ga", "Ga", "Ga", "Ga"], "cartesian_positions_angstrom": [[-5.661, 0.441, -13.132], [-0.677, 3.137, -12.96], [-7.108, 3.191, -11.755], [-4.13, 2.806, -11.742], [-2.376, 0.43, -11.648], [-8.936, 0.507, -11.463], [-6.935, 5.183, -11.2], [-0.899, 1.901, -11.139], [-3.334, 4.259, -10.467], [-5.113, 0.081, -10.215], [-8.092, 2.254, -10.16], [-0.071, 3.179, -9.712], [-9.564, 5.145, -9.504], [-6.139, 2.369, -9.075], [-3.486, 2.038, -9.014], [-6.399, 0.164, -7.646], [-0.052, 3.122, -7.654], [-9.677, 5.246, -7.469], [-3.306, 5.226, -7.506], [-3.242, 3.249, -7.475], [-6.494, 3.364, -7.425], [-1.607, 0.572, -6.599], [-8.075, 0.639, -6.59], [-8.088, 2.62, -6.557], [-1.65, 2.562, -6.53], [-4.835, 0.672, -6.432], [-4.886, 2.644, -6.468], [-4.863, 0.005, -4.615], [-4.857, 3.264, -4.637], [-1.622, 0.002, -4.661], [-1.612, 3.239, -4.715], [-8.087, 0.017, -4.68], [-8.112, 3.252, -4.715], [-6.478, 2.62, -3.74], [-6.478, 0.64, -3.74], [-3.239, 2.62, -3.74], [-3.239, 0.64, -3.74], [0.0, 2.62, -3.74], [0.0, 0.64, -3.74], [-3.239, 0.008, -1.87], [-3.239, 3.253, -1.87], [0.0, 0.008, -1.87], [0.0, 3.253, -1.87], [-6.478, 0.008, -1.87], [-6.478, 3.253, -1.87], [-4.858, 2.62, -0.935], [-4.858, 0.64, -0.935], [-1.619, 2.62, -0.935], [-1.619, 0.64, -0.935], [-8.097, 2.62, -0.935], [-8.097, 0.64, -0.935], [-1.619, 0.008, 0.935], [-1.619, 3.253, 0.935], [-8.097, 0.008, 0.935], [-8.097, 3.253, 0.935], [-4.858, 0.008, 0.935], [-4.858, 3.253, 0.935], [-3.239, 2.62, 1.87], [-3.239, 0.64, 1.87], [0.0, 2.62, 1.87], [0.0, 0.64, 1.87], [-6.478, 2.62, 1.87], [-6.478, 0.64, 1.87], [0.0, 0.008, 3.74], [0.0, 3.253, 3.74], [-6.478, 0.008, 3.74], [-6.478, 3.253, 3.74], [-3.239, 0.008, 3.74], [-3.239, 3.253, 3.74], [-1.617, 2.616, 4.636], [-1.605, 0.636, 4.697], [-8.087, 2.622, 4.678], [-8.117, 0.628, 4.748], [-4.861, 2.617, 4.622], [-4.867, 0.65, 4.623], [-4.909, 5.233, 6.448], [-1.632, 5.232, 6.535], [-4.866, 3.271, 6.47], [-8.132, 5.21, 6.59], [-1.534, 3.254, 6.544], [-8.037, 3.219, 6.617], [-3.272, 0.748, 7.27], [-3.207, 2.76, 7.408], [-6.504, 0.627, 7.486], [-9.664, 2.64, 7.466], [-6.375, 2.61, 7.6], [-0.091, 0.505, 7.748], [-6.279, 4.711, 9.1], [-3.846, 0.935, 9.119], [-9.532, 2.612, 9.458], [-3.84, 3.664, 9.652], [-0.237, 0.692, 9.795], [-8.096, 4.978, 10.105], [-5.898, 2.339, 10.186], [-1.967, 1.329, 11.232], [-0.721, 4.381, 11.262], [-8.644, 3.332, 11.241], [-5.718, 4.622, 11.558], [-9.132, 1.4, 11.652], [-3.995, 0.545, 11.855], [-2.288, 3.231, 11.919], [-7.179, 0.725, 12.031], [-5.508, 3.167, 13.023], [-0.788, 0.572, 13.06], [-8.08, 4.405, 14.042], [-3.194, 1.88, 14.201], [-0.72, 3.127, 14.223], [-5.552, 0.602, 14.311], [-3.14, 4.501, 14.896], [-7.968, 1.835, 15.093], [-6.47, 4.369, 16.51], [-1.566, 1.726, 16.513], [-9.589, 4.54, 16.51], [-4.74, 1.98, 16.564], [-7.994, 1.831, 17.984], [-3.134, 4.465, 17.942], [-0.721, 3.14, 18.808], [-5.561, 0.528, 18.826], [-8.002, 4.441, 18.921], [-3.136, 1.85, 18.893], [-0.728, 0.526, 19.727], [-5.55, 3.154, 19.754], [-8.893, 3.03, 21.208], [-3.958, 0.444, 21.207], [-2.311, 3.252, 21.211], [-7.129, 0.636, 21.209], [-0.737, 0.538, 22.649], [-5.52, 3.14, 22.739], [-3.12, 1.859, 23.527], [-8.012, 4.451, 23.453], [-0.776, 3.155, 23.622], [-5.547, 0.509, 23.58]]}, "structure_relaxed_in_r2scan": {"lattice_angstrom": [[0.0, 5.226, 0.0], [-9.716, 0.0, 0.0], [-2.432, 1.425, 37.522]], "species": ["Hf", "Hf", "Hf", "Hf", "Hf", "Hf", "O", "O", "O", "Hf", "O", "Hf", "O", "Zn", "Zn", "Zn", "O", "Zn", "Zn", "O", "O", "O", "O", "Zn", "Zn", "O", "Zn", "Zn", "O", "Zn", "O", "Zn", "O", "Zn", "O", "Zn", "O", "Zn", "O", "Zn", "O", "Zn", "O", "Zn", "O", "Zn", "O", "Zn", "O", "Zn", "O", "Zn", "O", "Zn", "O", "Zn", "O", "Zn", "O", "Zn", "O", "Zn", "O", "Zn", "O", "Zn", "O", "Zn", "O", "Zn", "O", "Zn", "O", "Zn", "O", "Zn", "Zn", "O", "Zn", "O", "O", "O", "Zn", "O", "Zn", "Zn", "O", "Zn", "Zn", "O", "Zn", "Hf", "O", "Zn", "O", "O", "Hf", "O", "O", "Hf", "Hf", "Hf", "Hf", "Hf", "Ga", "Ga", "Ga", "Ga", "Hf", "Hf", "Hf", "Hf", "Hf", "Hf", "Hf", "Hf", "Ga", "Ga", "Ga", "Ga", "Hf", "Hf", "Hf", "Hf", "Hf", "Hf", "Hf", "Hf", "Ga", "Ga", "Ga", "Ga"], "cartesian_positions_angstrom": [[-5.609, 0.433, -13.124], [-0.632, 3.113, -12.977], [-7.099, 3.197, -11.741], [-4.111, 2.819, -11.717], [-2.342, 0.44, -11.669], [-8.91, 0.456, -11.464], [-6.929, 5.17, -11.148], [-0.891, 1.898, -11.167], [-3.281, 4.267, -10.481], [-5.069, 0.108, -10.225], [-8.083, 2.276, -10.141], [-0.076, 3.181, -9.747], [-9.539, 5.152, -9.506], [-6.182, 2.35, -9.066], [-3.548, 2.089, -8.995], [-6.388, 0.163, -7.647], [-0.065, 3.137, -7.677], [-9.67, 5.267, -7.505], [-3.303, 5.266, -7.53], [-3.258, 3.29, -7.472], [-6.509, 3.389, -7.418], [-1.59, 0.591, -6.598], [-8.079, 0.655, -6.589], [-8.109, 2.636, -6.575], [-1.658, 2.58, -6.555], [-4.834, 0.697, -6.426], [-4.903, 2.666, -6.472], [-4.861, 0.009, -4.634], [-4.858, 3.269, -4.624], [-1.622, 0.006, -4.686], [-1.614, 3.24, -4.712], [-8.086, 0.021, -4.702], [-8.113, 3.255, -4.707], [-6.478, 2.62, -3.74], [-6.478, 0.64, -3.74], [-3.239, 2.62, -3.74], [-3.239, 0.64, -3.74], [0.0, 2.62, -3.74], [0.0, 0.64, -3.74], [-3.239, 0.008, -1.87], [-3.239, 3.253, -1.87], [0.0, 0.008, -1.87], [0.0, 3.253, -1.87], [-6.478, 0.008, -1.87], [-6.478, 3.253, -1.87], [-4.858, 2.62, -0.935], [-4.858, 0.64, -0.935], [-1.619, 2.62, -0.935], [-1.619, 0.64, -0.935], [-8.097, 2.62, -0.935], [-8.097, 0.64, -0.935], [-1.619, 0.008, 0.935], [-1.619, 3.253, 0.935], [-8.097, 0.008, 0.935], [-8.097, 3.253, 0.935], [-4.858, 0.008, 0.935], [-4.858, 3.253, 0.935], [-3.239, 2.62, 1.87], [-3.239, 0.64, 1.87], [0.0, 2.62, 1.87], [0.0, 0.64, 1.87], [-6.478, 2.62, 1.87], [-6.478, 0.64, 1.87], [0.0, 0.008, 3.74], [0.0, 3.253, 3.74], [-6.478, 0.008, 3.74], [-6.478, 3.253, 3.74], [-3.239, 0.008, 3.74], [-3.239, 3.253, 3.74], [-1.617, 2.61, 4.651], [-1.605, 0.633, 4.688], [-8.087, 2.627, 4.704], [-8.117, 0.63, 4.744], [-4.86, 2.619, 4.652], [-4.871, 0.655, 4.606], [-4.934, 5.24, 6.446], [-1.654, 5.236, 6.555], [-4.888, 3.28, 6.48], [-8.148, 5.225, 6.611], [-1.525, 3.26, 6.525], [-8.06, 3.233, 6.617], [-3.298, 0.772, 7.229], [-3.203, 2.785, 7.44], [-6.519, 0.656, 7.484], [-9.68, 2.673, 7.517], [-6.403, 2.638, 7.647], [-0.1, 0.514, 7.743], [-6.281, 4.735, 9.126], [-3.916, 0.979, 9.08], [-9.519, 2.595, 9.48], [-3.735, 3.73, 9.649], [-0.238, 0.674, 9.801], [-8.091, 4.955, 10.112], [-5.832, 2.378, 10.224], [-1.982, 1.318, 11.176], [-0.709, 4.395, 11.291], [-8.67, 3.322, 11.313], [-5.746, 4.598, 11.528], [-9.126, 1.383, 11.626], [-3.972, 0.513, 11.809], [-2.261, 3.208, 11.903], [-7.171, 0.721, 12.027], [-5.508, 3.178, 13.02], [-0.768, 0.572, 13.057], [-8.056, 4.435, 14.048], [-3.16, 1.872, 14.167], [-0.678, 3.147, 14.204], [-5.51, 0.606, 14.276], [-3.083, 4.495, 14.922], [-7.934, 1.872, 15.055], [-6.455, 4.375, 16.478], [-1.555, 1.749, 16.494], [-9.584, 4.548, 16.489], [-4.729, 1.989, 16.535], [-8.0, 1.848, 17.939], [-3.136, 4.472, 17.917], [-0.722, 3.152, 18.806], [-5.57, 0.542, 18.809], [-7.992, 4.454, 18.892], [-3.131, 1.854, 18.878], [-0.705, 0.533, 19.736], [-5.544, 3.166, 19.756], [-8.89, 3.037, 21.193], [-3.983, 0.445, 21.198], [-2.309, 3.276, 21.193], [-7.144, 0.642, 21.195], [-0.722, 0.55, 22.636], [-5.524, 3.154, 22.706], [-3.113, 1.88, 23.496], [-8.011, 4.459, 23.449], [-0.77, 3.155, 23.607], [-5.562, 0.519, 23.584]]}}], "notes_on_the_results": {"notes": ["in cells 1, 2 and 3 one or more of the contact's atoms have at least four O neighbours, as in their oxide, which the mixed layer's thickness can miss; the barrier is that of this reacted interface", "in cells 1, 2 and 3 the two interfaces together hold much more O than the semiconductor's formula gives, as the search could add and remove atoms; a real contact with less O to draw on could have another barrier", "at electron barriers under 0.37 eV the Fermi level is inside r²SCAN's own conduction band, whose electrons may hold the barrier up", "in all of its cells the two crystals have mixed, so the interface isn't abrupt: the barrier there is that of the mixed layer found, and not of the contact's own crystal and face, and the interface energy includes the heat of that reaction, as far as this thin cell and short search let it go", "the search could add or remove atoms at the chemical potentials given, as if from a reservoir, and the interface energy includes what that gained; had the two crystals been their only source, with pure elements left over, the same cells would give −1.62 J/m², or less if those elements reacted in turn"]}, "run_times": ["structure search with the learned potential PET-MAD, 4 runs (88 to 133 atoms): 410 to 695 s each on 16 vCPUs (AMD EPYC).", "r²SCAN relaxation in our DFT code, 3 runs (88 to 132 atoms): 102 to 310 s each on 16 vCPUs (AMD EPYC).", "r²SCAN single point in our DFT code (88 atoms): 481 s on 16 vCPUs (Intel Xeon).", "r²SCAN single point in our DFT code, 2 runs (129 to 132 atoms): 251 to 278 s each on 16 vCPUs (AMD EPYC)."]}